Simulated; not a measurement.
{"formula": "Ba2CuTeO6", "space_group": "P-1", "property": "dielectric response", "method": {"name": "r²SCAN finite displacements for the vibrations and the Born charges, by forces and Berry phases, and HSE06 perturbation theory for the electronic permittivity, at 0 K, in its magnetic order", "program": "dft", "known_error": "In our tests of this method on magnetic insulators in which HSE06 gave a value, most of them with a U, the electronic permittivity was typically 5% from the measured one (12 crystals, whose mean errors reached 10%), and the static one typically 7% (15, many measured at room temperature, whose mean errors reached 21%)."}, "notes": ["Perturbation theory here doesn't take r²SCAN with spin, so the electronic permittivity is HSE06's, on the same structure.", "The indices and the reflectance, at normal incidence, hold well below the gap and above the vibrations, and the polarisability is by Clausius and Mossotti's relation. A single permittivity is a mean over directions, and the single index and the reflectance follow from the mean electronic permittivity. The principal indices are listed lowest first, and the birefringence is their spread.", "Tensors have x along a and y in the plane of a and b, and a Born tensor is that of the atom at its site's listed position, with a row for each direction of the field. An element's sites are numbered in the structure's order.", "The listed frequencies are harmonic, at Γ and transverse, with each degenerate set given once. Stability away from Γ wasn't calculated.", "The values leave out spin–orbit coupling.", "The remaining notes are on the crystal's structure and ground state.", "r²SCAN can choose the wrong magnetic order, or give one to a crystal that really has none."], "caution": "Some of these results are doubtful; see the notes after them.", "structure": {"cell": {"a": 5.722, "b": 5.878, "c": 10.138, "alpha": 74.19, "beta": 88.72, "gamma": 61.06}, "sites": [["Ba", "2i", 0.1278, 0.7388, 0.3772], ["Ba", "2i", 0.2929, 0.4345, 0.8517], ["Cu", "2i", 0.3962, 0.1837, 0.2152], ["Te", "1a", 0, 0, 0], ["Te", "1f", 0.5, 0, 0.5], ["O", "2i", 0.1547, 0.6386, 0.1251], ["O", "2i", 0.1622, 0.0957, 0.1268], ["O", "2i", 0.1665, 0.1998, 0.3757], ["O", "2i", 0.328, 0.8826, 0.9105], ["O", "2i", 0.3709, 0.2756, 0.5931], ["O", "2i", 0.3798, 0.7963, 0.6418]], "relaxed_in": "r²SCAN", "starting_structure": "a calculated one from the Open Quantum Materials Database"}, "values": {"static_permittivity": 15.7, "electronic_permittivity": 3.92, "ionic_permittivity": 11.7, "refractive_index": 1.98, "principal_refractive_indices": [1.938, 1.973, 2.025], "birefringence": 0.087, "reflectance_below_the_gap": 0.108, "electronic_polarisability_Å3_per_formula_unit": 16.7, "static_permittivity_tensor": [[13.7, 0.5, 0.4], [0.5, 16.1, -0.3], [0.4, -0.3, 17.2]], "electronic_permittivity_tensor": [[3.89, 0.01, 0.01], [0.01, 3.77, 0.06], [0.01, 0.06, 4.09]], "born_charges_e": [{"site": "Ba1", "mean": 2.8, "tensor": [[2.78, 0.03, -0.08], [0.02, 2.81, -0.16], [-0.06, -0.05, 2.81]]}, {"site": "Ba2", "mean": 2.87, "tensor": [[2.99, 0, 0.06], [0.01, 2.99, -0.13], [0.02, -0.14, 2.63]]}, {"site": "Cu", "mean": 2.0, "tensor": [[2.13, 0.02, -0.03], [0.07, 1.54, 0.24], [0, 0.35, 2.33]]}, {"site": "Te1", "mean": 5.49, "tensor": [[6.15, -0.08, 0.55], [-0.22, 4.86, 0.7], [-0.36, 0.97, 5.47]]}, {"site": "Te2", "mean": 4.61, "tensor": [[3.36, -0.05, 0.15], [0.03, 4.14, 0.42], [0.16, -0.62, 6.33]]}, {"site": "O1", "mean": -2.12, "tensor": [[-2.01, -0.05, -0.02], [-0.11, -2.14, 0.32], [0.09, 0.19, -2.22]]}, {"site": "O2", "mean": -2.24, "tensor": [[-2.54, -0.5, -0.8], [-0.48, -1.99, -0.41], [-0.65, -0.45, -2.18]]}, {"site": "O3", "mean": -2.0, "tensor": [[-1.81, 0.12, -0.21], [0.16, -1.7, -0.03], [-0.07, 0.15, -2.5]]}, {"site": "O4", "mean": -2.26, "tensor": [[-2.73, 0.63, 0.58], [0.66, -1.97, -0.32], [0.74, -0.44, -2.06]]}, {"site": "O5", "mean": -2.11, "tensor": [[-1.74, -0.03, -0.07], [-0.03, -2.36, -0.17], [-0.07, -0.08, -2.23]]}, {"site": "O6", "mean": -1.99, "tensor": [[-1.82, -0.15, 0.22], [-0.21, -1.68, 0.1], [0.09, 0.29, -2.47]]}], "infrared_active_frequencies_cm-1": [59, 81, 90, 105, 112, 129, 138, 141, 147, 191, 207, 224, 245, 256, 268, 279, 316, 333, 346, 349, 354, 386, 391, 447, 585, 607, 611, 619, 644, 696], "permittivity_that_each_adds": [0.12, 0.36, 0.94, 0.78, 2.22, 1.3, 0.35, 0.23, 0.94, 0.15, 0.39, 0.05, 0.05, 0.2, 0.4, 0.09, 0.13, 0.26, 0.54, 0.19, 0.78, 0.28, 0.14, 0.15, 0.23, 0.12, 0.08, 0.1, 0.18, 0.01], "other_optical_frequencies_cm-1": [53, 68, 74, 93, 104, 111, 118, 123, 140, 147, 154, 178, 198, 242, 260, 358, 371, 389, 392, 403, 477, 556, 569, 574, 586, 672, 695], "highest_polar_longitudinal_frequency_cm-1": 720}, "ground_state": {"method": "r²SCAN", "program": "dft", "energy_above_hull_meV_per_atom": 0, "magnetic_order": "antiferromagnetic"}, "notes_on_the_results": {"notes": ["Of the 11.7 that the ions add to the mean permittivity, 2.22 comes from the vibration at 112 cm⁻¹ (kinetic energy 43% Ba, 32% O and 23% Te), 1.30 from that at 129 cm⁻¹ (55% Ba, 16% Te, 15% Cu and 14% O) and 0.94 from that at 90 cm⁻¹ (77% Ba and 11% Te). The lowest vibration that adds 0.1 or more is at 59 cm⁻¹ (54% Ba, 25% Te and 18% O), and adds 0.12. The polar vibrations' mean frequency, weighted by what each adds and taken over inverse squares, is 134 cm⁻¹.", "The lowest optical vibration's kinetic energy is 50% O, 39% Ba and 11% Cu, and the highest one's 87% O and 12% Te.", "Where the gap without exact exchange is narrow or closed, as it is here, HSE06's electronic permittivity can be far off.", "The structure's symmetry forbids piezoelectricity.", "For comparison, the crystal was relaxed again and calculated wholly in PBEsol, with a U of 7 eV on Cu. Its volume there is 1.2% smaller. That gives a mean electronic permittivity of 4.84 and a static one of 17.1, with the lowest vibration at 57 cm⁻¹. That relaxation, and any run in PBEsol with phonons or Berry phases, count in this record's times, but not in its values.", "The remaining notes are on the crystal's structure and ground state.", "The crystal's relaxation began in space group C2/m with 20 atoms in the primitive cell, and didn't keep that symmetry.", "Without a U, the gap in r²SCAN of a compound with moments on an open d shell can be several times too narrow."]}, "run_times": {"this_property": ["r²SCAN finite-difference Γ-point phonons with their ground state (40 atoms, 48 k-points, spin-polarised): 3.5 h on 16 vCPUs (AMD EPYC).", "r²SCAN single point with Berry-phase polarisation, 61 runs (40 atoms, 112 k-points, spin-polarised): 10 to 21 min each on 16 vCPUs (AMD EPYC), summing to 13 h.", "HSE06 single point (40 atoms, 16 k-points, spin-polarised): 1.9 min on 16 vCPUs (AMD EPYC).", "HSE06 DFPT permittivity and Born charges with their ground state (40 atoms, 16 k-points, spin-polarised): 80 min on 32 vCPUs (AMD EPYC).", "PBEsol+U single point, 3 runs (40 atoms, spin-polarised): from 14 s (16 k-points) to 39 s (84 k-points) on 16 vCPUs (AMD EPYC), summing to 67 s.", "PBEsol+U search for the lowest filling of the orbitals (40 atoms, 6 k-points, spin-polarised, light settings): 31 s on 4 vCPUs (AMD EPYC).", "PBEsol+U relaxation (40 atoms, 16 k-points, spin-polarised, 7 steps): 39 s on 16 vCPUs (AMD EPYC).", "PBEsol+U single point with band energies, 2 runs (40 atoms, 84 k-points, spin-polarised): 47 s (bands at 29 k-points) and 81 s (bands at 85 k-points) on 16 vCPUs (AMD EPYC).", "PBEsol+U DFPT Γ-point phonons, permittivity and Born charges with their ground state (40 atoms, 36 k-points, 96-point k-mesh for the field's response in a reduced basis, spin-polarised): 2.9 h on 32 vCPUs (AMD EPYC).", "Together these used 410 vCPU-hours."]}}